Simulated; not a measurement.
{"material": "A free film of monoclinic (P2₁/c) ZrO2 with (-111) faces, 2 layers of cations thick, with its lattice free, bare", "series": ["A free film of monoclinic (P2₁/c) ZrO2 with (-111) faces, 2 layers of cations thick, bare. What changes is the strain.", "A free film of monoclinic (P2₁/c) ZrO2 with (-111) faces, with its lattice free, bare. What changes is the thickness.", "A free film of a compound in the phase monoclinic (P2₁/c) with (-111) faces, 2 layers of cations thick, with its lattice free, bare. What changes is the compound.", "A free film of ZrO2 with faces that come from the fluorite cube's {111}, 2 layers of cations thick, with its lattice free, bare. What changes is the phase and its face."], "method": "Plane-wave PAW DFT in VASP 6.6.1, with static nuclei and a 600 eV cutoff, on a neutral periodic film of Zr8O16 with 14 Å of vacuum and a dipole correction. It was cut from the crystal's r²SCAN+rVV10 structure (indexed on a cell of 5.130, 5.234 and 5.291 Å at 90.0°, 99.1° and 90.0°), with a face of 6.760 × 7.328 Å at 63.6°. Energies are on a 1×2 k-mesh that is shifted off Γ. Levels are on a 2×2 one with Γ, which can miss a band's edge, and so are HSE06's energies, as differences from r²SCAN+rVV10's. One-shot HSE06 is HSE06's energy and levels on r²SCAN+rVV10's orbitals, without self-consistency. There is no vibrational energy, substrate or electrode. It began as the film that was found at that lattice with the help of the learned potential PET-MAD, whose search is in its own record, and r²SCAN+rVV10 then relaxed its atoms and its face's cell, with steps from PET-MAD. Areas are those before that, and its bonds are compared with the crystal's with that strain undone. Every atom was free, with no symmetry. The other functionals' values are single points on that structure and on its crystal's. By our own marks, a film keeps its phase if at most a twentieth of its middle layers' bonds break, as few are new, and as vectors they lie within 0.42 Å of the crystal's on average. A bond that moves by over 1.2 Å counts as broken.", "known_errors": ["r²SCAN+rVV10's bare surface energies, as means over Wulff shapes, against 17 measured on oxides, nearly all by calorimetry on powders: 28% off on average (our mark is 25%), and 7 are too large in size; the changes between them are 79% off (mark 50%), and 37 of 49 go the right way. This missed our marks. The measurements disagree too: monoclinic ZrO2 has 3.45 J/m² by its heat of solution (Radha et al., 2009), and 1.93 by that of adsorbing water (Drazin and Castro, 2015).", "r²SCAN+rVV10's shifts of the outer atoms, against 18 from diffraction on TiO2, Al2O3, MgO and ZnO: 64% off on average (our mark is 40%), and 12 are too large in size; 16 of 18 have the right sign. This missed our marks.", "The crystals' ionisation energies in HSE06, one-shot or self-consistent, against 9 from photoemission on oxides and GaN: 7% off on average (our mark is 10%), and 3 are too large in size; the changes between them are 71% off (mark 50%), and 24 of 27 go the right way. This missed our marks.", "A search with twice the effort, from another seed, found a lower form, by over 0.02 J/m², in 0 of 40 bare films that keep their phase. The largest gain was 0.00 J/m², or 0% of their mean surface energy.", "The records give the forms so found, but a film with no such start may have missed as much.", "In PBEsol, Quantum ESPRESSO's energies for each area differ from VASP's by 1.1% on average, in 82 of our bare films.", "On average over the 319 of our bare ZrO2 films that had both, one-shot HSE06 differs from self-consistent HSE06 by 0.2% in the energy for each area, +0.05 eV (+0.6%) in the ionisation energy and +0.12 eV (+2.4%) in the gap."], "thickness_at_the_crystal's_density_nm": 0.63, "r²SCAN+rVV10_phase": "Of the 34 bonds that its middle has as cut, it has broken 0, and it has made 0 new. As vectors they lie 0.37 Å from the crystal's. The coordination there is 6.0. So it keeps its phase.", "energies": {"about": "The film's energy over that of its crystal, for the area of its two faces, so it's their mean.", "surface_energy_J_per_m2": {"r²SCAN+rVV10": 1.243, "r²SCAN": 1.051, "PBEsol": 0.973, "LDA": 1.142, "one-shot HSE06": 0.935, "HSE06": 0.935, "spread_as_percent_of_the_main_value": 25}, "the_compound's_usual_phase": "monoclinic (P2₁/c)", "the_film's_energy_over_that_phase's_crystal_meV_per_cation": {"r²SCAN+rVV10": 860.5, "r²SCAN": 727.8, "PBEsol": 673.8, "LDA": 790.8, "one-shot HSE06": 647.4, "HSE06": 647.2}}, "r²SCAN+rVV10_stress": {"principal_strains_percent": [-2.37, -3.26], "energy_gained_by_freeing_the_lattice_meV_per_cation": 54.0}, "levels_eV": {"the_top's_vacuum_over_the_bottom's": {"r²SCAN+rVV10": 0.0, "r²SCAN": 0.0, "PBEsol": 0.0, "LDA": 0.0, "HSE06": 0.0}, "about_the_edges": "Against the vacuum beside each face. The film's own edges are its last filled and first empty levels, wherever in the film they lie. The crystal's edges are those of the bulk, placed by the mean potential at the middle layers' cations, so they leave out surface states and confinement.", "the_film's_own_edges": {"r²SCAN+rVV10": {"top": {"ionisation_energy": 7.22, "electron_affinity": 2.73}, "bottom": {"ionisation_energy": 7.22, "electron_affinity": 2.73}, "gap": 4.49}, "one-shot HSE06": {"top": {"ionisation_energy": 7.97, "electron_affinity": 2.27}, "bottom": {"ionisation_energy": 7.97, "electron_affinity": 2.28}, "gap": 5.69}, "HSE06": {"top": {"ionisation_energy": 7.93, "electron_affinity": 2.34}, "bottom": {"ionisation_energy": 7.93, "electron_affinity": 2.34}, "gap": 5.59}}, "the_crystal's_edges": {"r²SCAN+rVV10": {"top": {"ionisation_energy": 7.12, "electron_affinity": 2.97}, "bottom": {"ionisation_energy": 7.12, "electron_affinity": 2.98}, "gap": 4.15}, "one-shot HSE06": {"top": {"ionisation_energy": 7.86, "electron_affinity": 2.55}, "bottom": {"ionisation_energy": 7.86, "electron_affinity": 2.55}, "gap": 5.31}, "HSE06": {"top": {"ionisation_energy": 7.82, "electron_affinity": 2.61}, "bottom": {"ionisation_energy": 7.83, "electron_affinity": 2.61}, "gap": 5.22}}}, "r²SCAN+rVV10_structure": {"about": "Coordinations are Hoppe's effective ones, with their weighted bond lengths. An anion's charge is Bader's, with its hydrogens'. A face's anions are those down to 1.2 Å under its outer layer of cations.", "space_group_within_0.05_A": "P-1", "its_cut_leaves_two_like_faces": true, "the_crystal": {"coordination": 6.7, "bond_A": 2.143, "bader_charge_e": 2.68, "anions": ["4 O on 3 cations at 2.10 Å, -1.31 e", "4 O on 4 cations at 2.21 Å, -1.36 e"]}, "layers_of_cations_from_the_top": {"coordination": [6.0, 6.0], "bond_A": [2.111, 2.111], "bader_charge_e": [2.64, 2.64]}, "spacings_between_them_A": [3.241], "their_changes_from_the_crystal's_percent": [2.6], "each_face's_anions_and_any_foreign_ones_inside": {"top": ["1 O on 2 cations at 1.97 Å, -1.21 e", "4 O on 3 cations at 2.13 Å, -1.33 e", "2 O on 4 cations at 2.18 Å, -1.36 e"], "bottom": ["1 O on 2 cations at 1.97 Å, -1.21 e", "4 O on 3 cations at 2.13 Å, -1.33 e", "2 O on 4 cations at 2.18 Å, -1.36 e"]}, "cell_A": [[6.571, 0.03, 0.0], [3.194, 6.393, 0.0], [0.0, 0.0, 19.7]], "fractional_positions": {"O": "0.6718 0.3452 0.6455; 0.0743 0.4502 0.6269; 0.5993 0.9572 0.6217; 0.0528 0.9828 0.6045; 0.3068 0.6057 0.5722; 0.7238 0.6310 0.5437; 0.2596 0.1566 0.5349; 0.6662 0.2178 0.5203; 0.9682 0.7655 0.4797; 0.3747 0.8269 0.4651; 0.9106 0.3523 0.4563; 0.3276 0.3776 0.4277; 0.5816 0.0006 0.3955; 0.0351 0.0261 0.3783; 0.5601 0.5332 0.3731; 0.9625 0.6380 0.3545", "Zr": "0.4354 0.2935 0.6006; 0.9479 0.7503 0.5831; 0.9003 0.3041 0.5741; 0.3941 0.8460 0.5711; 0.2403 0.1375 0.4289; 0.7340 0.6792 0.4259; 0.6866 0.2331 0.4169; 0.1988 0.6899 0.3994"}}, "run_times": ["a crystal's r²SCAN+rVV10 relaxation in VASP, with steps from PET-MAD, 10 runs (12 to 24 atoms): 274 to 1,537 s each on 16 vCPUs (AMD EPYC, Intel Xeon).", "a search of the faces with the learned potential PET-MAD, 2 runs (24 atoms): 94 to 149 s each on 16 vCPUs (AMD EPYC).", "a film's r²SCAN+rVV10 relaxation in VASP, with steps from PET-MAD, 2 runs (24 atoms): 423 to 1,906 s each on 8 vCPUs (Intel Xeon).", "relaxations with the learned potential PET-MAD (24 atoms): 41 s on 8 vCPUs (Intel Xeon).", "a film's single points in VASP, in r²SCAN+rVV10, r²SCAN, PBEsol and the LDA, with Bader's charges by critic2 (24 atoms): 636 s on 8 vCPUs (AMD EPYC).", "a film's one-shot HSE06 single point in VASP, after one in r²SCAN+rVV10 (24 atoms): 245 s on 16 vCPUs (Intel Xeon).", "a film's HSE06 single point in VASP, after one in r²SCAN+rVV10 (24 atoms): 1,361 s on 16 vCPUs (Intel Xeon).", "a crystal's single points in VASP, in r²SCAN+rVV10, r²SCAN, PBEsol and the LDA, with Bader's charges by critic2 (12 atoms): 253 s on 8 vCPUs (AMD EPYC).", "a crystal's one-shot HSE06 single point in VASP, after one in r²SCAN+rVV10, 2 runs (12 atoms): 197 to 276 s each on 8 vCPUs (AMD EPYC).", "a crystal's HSE06 single point in VASP, after one in r²SCAN+rVV10, 2 runs (12 atoms): 1,028 to 1,148 s each on 32 vCPUs (AMD EPYC).", "a crystal's single points in VASP, in r²SCAN+rVV10, r²SCAN, PBEsol and the LDA, with Bader's charges by critic2 (12 atoms): 179 s on 16 vCPUs (AMD EPYC).", "a crystal's r²SCAN+rVV10 relaxation in VASP, with steps from PET-MAD, 2 runs (12 atoms): 330 to 446 s each on 8 vCPUs (Intel Xeon)."]}